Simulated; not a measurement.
{"formula": "Li3Pa3HfSe8", "space_group": "R-3m", "property": "magnetic ground state among collinear orders", "method": {"name": "r²SCAN", "program": "dft", "known_error": "On compounds of Ce, Yb and the actinides in our tests, it told rightly whether a magnet has a net moment or is an antiferromagnet in 29 of 41, and gave moments to 30 of 43 that have no magnetic order. Its competing phases and elements may have used any of our builds. Put on one zero, their energies agreed within 0.13 meV per atom in nine of ten, but about one magnetic run in fifty ended in another state."}, "notes": ["The moments are spins alone, and a site's is that within a sphere whose radius is about 0.4 of its atom's shortest bond.", "The values with spin–orbit coupling rest on a further run, with no atom moved and the spins started along c. All the others leave it out.", "Few compounds of Pa have been made, so a missing competing phase is likelier than usual.", "A partly filled 5f shell has several states in r²SCAN, and a calculation can end in one that is up to 0.1 eV per atom above the lowest, with another gap and another ranking of the magnetic orders.", "The moments on protactinium are the spins alone, without the orbital moment, which opposes the spin and is usually as large or larger. The real moments on protactinium, and their order, may be quite different, or they may vanish.", "r²SCAN puts the filled 5f levels of protactinium too high and the empty ones too low, so the real gap may be much wider than r²SCAN's.", "The ground state's band edges weren't searched for again with spin–orbit coupling, so its gap with that may be too wide. The ground state's two gaps alone don't show whether spin–orbit coupling has inverted the bands."], "caution": "Some of these results are doubtful; see the notes after them.", "structure": {"cell": {"a": 7.982, "c": 20.028}, "sites": [["Li", "9d", 0.5, 0, 0.5], ["Pa", "9e", 0.5, 0, 0], ["Hf", "3a", 0, 0, 0], ["Se", "6c", 0, 0, 0.2437], ["Se", "18h", 0.1559, 0.8441, 0.0822]], "relaxed_in": "r²SCAN", "starting_structure": "a calculated one from the Alexandria database"}, "values": {"magnetic_order": "antiferromagnetic", "kind_of_order_is_decided_in_this_method": true, "net_moment_μB_per_formula_unit": 0.0, "site_moments_μB": {"Pa": [1.27, -1.27], "Hf": [0.18, -0.18]}, "with_spin_orbit": {"sizes_of_spin_moments_μB": {"Pa": 1.18, "Hf": 0.19}}, "without_it_on_the_same_k_points": {"sizes_of_spin_moments_μB": {"Pa": 1.27, "Hf": 0.18}}}, "ground_state": {"method": "r²SCAN", "program": "dft", "energy_above_hull_meV_per_atom": 34}, "notes_on_the_results": {"notes": ["By their coarse meshes of k-points, the list's energies can be several meV off.", "Spins are parallel out to 6.91 Å, and opposed in all of the Pa–Pa pairs at 7.06 Å and in none at 7.98 Å. The spins form alternating (001) layers, 6.7 Å apart.", "This is the lowest state found from seven collinear starts. The list's distances and energies, per Pa, are from rougher runs with fewer k-points, on the structure relaxed from parallel spins. With the full k-points, and relaxed only where that promised a gain, this state lies 11.2 meV per Pa below parallel spins. Relaxing this order promised next to no gain, so its structure is the one to which the parallel start relaxed. The list leaves out further states, from +149 up."]}}